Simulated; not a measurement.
{"material": "Zr5InPb3", "space_group": "P6_3/mcm (193)", "method": "Plane-wave PAW DFT in our DFT code, on a perfect, fully ordered crystal, which may really be disordered, or stable only at another pressure or temperature. The main method, r²SCAN, relaxed it at 0 K within its space group, and searched its primitive cell for a lower electronic or magnetic state. Its Fermi surface is in r²SCAN, PBEsol, LAK (the meta-GGA of Lebeda, Aschebrock and Kümmel), HSE06 and r²SCAN with spin–orbit coupling, all from that structure and any moments, with no further search. Spin–orbit coupling is left out unless it's named. The interpolated bands were cut into sheets at a row of energies, for a thermal mean at 295 K, and Chambers's formula was summed over the electrons' semiclassical orbits on them, without magnetic breakdown. Except in any section on phonons, the scattering isn't calculated. Every state is assumed to have either the same mean free path λ or the same relaxation time, whose size then cancels from the weak-field Hall coefficient. In r²SCAN, PBEsol, LAK, HSE06 and r²SCAN with spin–orbit coupling the sheets are the program's coarser ones, since the run with the usual ones failed. The Hall tensors for assumed scattering in r²SCAN, PBEsol, LAK, HSE06 and r²SCAN with spin–orbit coupling, at 295 K, and any bands' parts of them, come instead from further runs, in which our own code summed the weak-field limit of Chambers's formula over the sheets' triangles, with no orbits. Those sheets were cut at the usual accuracy. In PBEsol that sum took a denser row of energies, since its terms change sharply with energy.", "definitions": "The Hall tensor R is that of E = (R B) × J, and is negative for electrons. Its mean is a third of its trace. The Hall density is 1/|eR|, from that mean, and counts the carriers only for a single round pocket. ρλ is the resistivity times an equal path, and its mean is that of the mean conductivity. The Hall mobility is the size of the mean R over the mean resistivity, so in an anisotropic metal it mixes directions. It's left out where the anisotropy is extreme, or puts it above the mobility for every choice of axes. The ballistic conductance is per area of the named plane. x lies along a, y in the plane of a and b, and z at right angles to both.", "tests": "Our tests, as shares of a Hall tensor's largest component (or of 0.5e-10 m³/C, if that is more), for assumed scattering: in the main method, finer meshes and sheets moved about 4,000 metals' tensors at 0 K by a median 0.3%, about one in 100 by over 10%, and the worst by 56%. Our own sum over the triangles stands in for the orbits where the usual sheets failed, where ρλ differs over tenfold between directions, or where the tensors at 0 and 295 K lie very far apart. In PBEsol, VASP with BoltzTraP2 repeated 131 cells of up to 8 atoms within a median 2.5% for equal paths and 5% for equal times, though a tenth were over about 20% off, and the worst 73%. The finer settings moved the mean transverse magnetoresistance at 100 T nm by a median 0.3% of itself and up to 20%, where it's over 0.001%. HSE06's k-mesh is twice as coarse as the others', and neither it nor the phonons' meshes were tested.", "lab_check": "Our Hall coefficients missed their lab check, which was fixed beforehand for equal paths. In 15 nonmagnetic compounds at room temperature, two of them silicides and none an aluminide, the main method's differed from the measured ones by a median 59%, with one sign wrong, and 5 of 14 elements' signs were wrong too. For equal times the compounds' differed by 57%, with no sign wrong. With the phonons' own scattering they differed by 39%, with no sign wrong, in the 14 that gave a value. Most of the measurements are of films or were read off figures, and three doubtful ones were left out. Other studies of three of our worst misses, which we looked for only afterwards, differ from those used by up to tenfold and lie nearer to ours, so these figures may overstate our errors up to twofold.", "series": ["Crystals in P6_3/mcm with 6 Pb, 4+6 Zr and 2 X in the primitive cell: Hall coefficients"], "doubts": ["Some of these results are doubtful; see the notes after them."], "with_the_phonons'_scattering": "Its phonons weren't calculated, so its stability is unchecked too.", "Hall_coefficient_at_295_K_for_assumed_scattering_1e-10_m3_C": {"r²SCAN": {"equal_mean_free_paths": {"field along a": -1.94, "field along c": -4.21, "mean": -2.69}, "equal_relaxation_times": {"field along a": -2.24, "field along c": -0.546, "mean": -1.68}}, "PBEsol": {"equal_mean_free_paths": {"field along a": -2.3, "field along c": 0.657, "mean": -1.31}, "equal_relaxation_times": {"field along a": -2.15, "field along c": 6.7, "mean": 0.801}}, "LAK": {"equal_mean_free_paths": {"field along a": -1.85, "field along c": -6.58, "mean": -3.43}, "equal_relaxation_times": {"field along a": -2.11, "field along c": -4.2, "mean": -2.81}}, "HSE06": {"equal_mean_free_paths": {"field along a": -1.65, "field along c": -8.27, "mean": -3.85}, "equal_relaxation_times": {"field along a": -2.45, "field along c": -7.36, "mean": -4.09}}, "r²SCAN with spin–orbit coupling": {"equal_mean_free_paths": {"field along a": -1.53, "field along c": -4.53, "mean": -2.53}, "equal_relaxation_times": {"field along a": -2.84, "field along c": 1.1, "mean": -1.53}}}, "its_mean_for_equal_paths": {"sign": "All 5 methods with a value have it negative, though they share that assumption.", "range_across_methods_1e-10_m3_C": 2.54, "as_percent_of_their_mean_size": 92.0, "equal_times_give_the_opposite_sign_in": ["PBEsol"]}, "from_that_mean": {"r²SCAN": {"sign": "as of electrons", "Hall_density_1e22_per_cm3": 2.32, "Hall_density_per_atom": 0.532, "Hall_mobility_for_each_nm_of_path_cm2_V_s": 1.1}, "LAK": {"sign": "as of electrons", "Hall_density_1e22_per_cm3": 1.82, "Hall_density_per_atom": 0.418, "Hall_mobility_for_each_nm_of_path_cm2_V_s": 1.39}, "HSE06": {"sign": "as of electrons", "Hall_density_1e22_per_cm3": 1.62, "Hall_density_per_atom": 0.372, "Hall_mobility_for_each_nm_of_path_cm2_V_s": 1.52}, "r²SCAN with spin–orbit coupling": {"sign": "as of electrons", "Hall_density_1e22_per_cm3": 2.47, "Hall_density_per_atom": 0.566, "Hall_mobility_for_each_nm_of_path_cm2_V_s": 0.965}}, "by_band_in_r²SCAN_for_equal_paths": {"about": "The bands near the Fermi level, upwards in energy, but for those with next to no part. Two that a screw axis sticks together on a face of the zone count as one.", "bands": [{"percent_of_the_conductivity": 0.0, "part_of_the_mean_Hall_coefficient_1e-10_m3_C": 0.016}, {"percent_of_the_conductivity": 23.4, "part_of_the_mean_Hall_coefficient_1e-10_m3_C": 4.56}, {"percent_of_the_conductivity": 64.0, "part_of_the_mean_Hall_coefficient_1e-10_m3_C": -2.96}, {"percent_of_the_conductivity": 12.5, "part_of_the_mean_Hall_coefficient_1e-10_m3_C": -4.31}]}, "magnetoresistance": {"about": "The rise of the resistivity in a field, in % and to no finer than 0.001, for equal paths. It depends only on the field times the path. A mean is over fields and currents along x, y and z. These values have no lab check.", "transverse_mean": {"r²SCAN": {"100 T nm": 4.4, "1000 T nm": 73.0}, "PBEsol": {"100 T nm": 4.7, "1000 T nm": 79.0}, "LAK": {"100 T nm": 4.0, "1000 T nm": 69.0}, "HSE06": {"100 T nm": 4.0, "1000 T nm": 68.0}, "r²SCAN with spin–orbit coupling": {"100 T nm": 3.8, "1000 T nm": 66.0}}, "longitudinal_mean": {"r²SCAN": {"100 T nm": 2.0, "1000 T nm": 24.0}, "PBEsol": {"100 T nm": 2.2, "1000 T nm": 26.0}, "LAK": {"100 T nm": 1.7, "1000 T nm": 22.0}, "HSE06": {"100 T nm": 1.7, "1000 T nm": 21.0}, "r²SCAN with spin–orbit coupling": {"100 T nm": 1.5, "1000 T nm": 20.0}}, "in_r²SCAN_at_100_T_nm": {"field along x": {"current along x": 2.6, "current along y": 5.1, "current along z": 5.4}, "field along y": {"current along x": 5.1, "current along y": 2.6, "current along z": 5.4}, "field along z": {"current along x": 2.7, "current along y": 2.7, "current along z": 0.78}}}, "Fermi_surface": {"r²SCAN": {"rho_lambda_1e-16_ohm_m2": {"along a": 37.6, "along c": 14.5, "mean": 24.6}, "mean_speed_1e5_m_s": 3.42, "ballistic_conductance_1e15_S_m2": {"(0001)": 0.413, "(10-10)": 0.217, "(11-20)": 0.219, "(10-11)": 0.367}}, "PBEsol": {"rho_lambda_1e-16_ohm_m2": {"along a": 38.0, "along c": 13.9, "mean": 24.0}, "mean_speed_1e5_m_s": 3.14, "ballistic_conductance_1e15_S_m2": {"(0001)": 0.429, "(10-10)": 0.217, "(11-20)": 0.219, "(10-11)": 0.379}}, "LAK": {"rho_lambda_1e-16_ohm_m2": {"along a": 36.9, "along c": 14.8, "mean": 24.7}, "mean_speed_1e5_m_s": 3.53, "ballistic_conductance_1e15_S_m2": {"(0001)": 0.406, "(10-10)": 0.221, "(11-20)": 0.223, "(10-11)": 0.363}}, "HSE06": {"rho_lambda_1e-16_ohm_m2": {"along a": 37.8, "along c": 15.3, "mean": 25.4}, "mean_speed_1e5_m_s": 4.1, "ballistic_conductance_1e15_S_m2": {"(0001)": 0.393, "(10-10)": 0.214, "(11-20)": 0.217, "(10-11)": 0.352}}, "r²SCAN with spin–orbit coupling": {"rho_lambda_1e-16_ohm_m2": {"along a": 39.4, "along c": 15.7, "mean": 26.2}, "mean_speed_1e5_m_s": 3.17, "ballistic_conductance_1e15_S_m2": {"(0001)": 0.382, "(10-10)": 0.207, "(11-20)": 0.209, "(10-11)": 0.342}}}, "at_0_K": {"Hall_coefficient_1e-10_m3_C": {"r²SCAN": {"equal_mean_free_paths": {"field along a": -3.72, "field along c": -8.76, "mean": -5.4}, "equal_relaxation_times": {"field along a": -2.37, "field along c": -2.28, "mean": -2.34}}}, "largest_change_of_a_component_with_finer_meshes_and_sheets_in_r²SCAN": {"equal_mean_free_paths": {"1e-10_m3_C": 0.17, "percent_of_the_largest_component": 1.9}, "equal_relaxation_times": {"1e-10_m3_C": 0.095, "percent_of_the_largest_component": 4.0}}}, "copper_calculated_likewise": {"Hall_coefficient_at_295_K_1e-10_m3_C": {"with_the_phonons'_scattering": {"r²SCAN": -0.399, "PBEsol": -0.389, "RPBE": -0.477}, "equal_mean_free_paths": {"r²SCAN": -0.357, "PBEsol": -0.358, "LAK": -0.35, "HSE06": -0.375}, "equal_relaxation_times": {"r²SCAN": -0.452, "PBEsol": -0.453, "LAK": -0.444, "HSE06": -0.472}}, "transverse_magnetoresistance_at_100_T_nm_percent": {"r²SCAN": 0.027, "PBEsol": 0.027, "LAK": 0.027, "HSE06": 0.028}}, "structure_in_r²SCAN": {"conventional_cell": {"lengths_A": [8.9077, 8.9077, 6.0124], "angles_deg": [90.0, 90.0, 120.0]}, "primitive_vectors_A": [[8.9077, 0.0, 0.0], [-4.4539, 7.7143, 0.0], [0.0, 0.0, 6.0124]], "fractional_sites": [["Zr", 0.3333, 0.6667, 0.0], ["Zr", 0.6667, 0.3333, 0.5], ["Zr", 0.6667, 0.3333, 0.0], ["Zr", 0.3333, 0.6667, 0.5], ["Zr", 0.2785, 0.0, 0.25], ["Zr", 0.0, 0.2785, 0.25], ["Zr", 0.7215, 0.7215, 0.25], ["Zr", 0.7215, 0.0, 0.75], ["Zr", 0.0, 0.7215, 0.75], ["Zr", 0.2785, 0.2785, 0.75], ["In", 0.0, 0.0, 0.0], ["In", 0.0, 0.0, 0.5], ["Pb", 0.6168, 0.0, 0.25], ["Pb", 0.0, 0.6168, 0.25], ["Pb", 0.3832, 0.3832, 0.25], ["Pb", 0.3832, 0.0, 0.75], ["Pb", 0.0, 0.3832, 0.75], ["Pb", 0.6168, 0.6168, 0.75]]}, "notes_on_the_results": {"doubts": ["In HSE06 the program warned of a possible lower state, with a gap or unpaired spins, though true metals can get that warning too. None was searched for.", "In r²SCAN its bands' parts of the mean Hall coefficient for equal paths nearly cancel, so unequal scattering could change even its sign.", "In r²SCAN its ρλ differs 2.6-fold between directions, so a polycrystal's Hall coefficient can lie far from this mean.", "In r²SCAN the Hall tensor's terms change sharply with energy, which our row of energies may not resolve, so at 295 K it may be 10% off or more."]}, "run_times": ["r²SCAN relaxation of the crystal, with a search for lower electronic states, in our DFT code (18 atoms): 251 s on 32 vCPUs (Intel Xeon).", "r²SCAN Fermi sheets at 295 K, with their orbits in a magnetic field, in our DFT code, in which at least one calculation stopped for want of memory: 86 s on 16 vCPUs (Intel Xeon).", "r²SCAN Fermi sheets at 295 K, with their orbits in a magnetic field, in our DFT code (18 atoms): 259 s on 16 vCPUs (AMD EPYC 9755).", "r²SCAN Fermi sheets at 0 K, with their orbits in a magnetic field, in our DFT code, 2 runs (18 atoms): 59 to 126 s each on 16 vCPUs (AMD EPYC, Intel Xeon).", "PBEsol Fermi sheets at 295 K, with their orbits in a magnetic field, in our DFT code, in which at least one calculation stopped for want of memory: 246 s on 16 vCPUs (Intel Xeon).", "PBEsol Fermi sheets at 295 K, with their orbits in a magnetic field, in our DFT code (18 atoms): 111 s on 16 vCPUs (AMD EPYC).", "LAK Fermi sheets at 295 K, with their orbits in a magnetic field, in our DFT code, in which at least one calculation stopped for want of memory: 172 s on 16 vCPUs (Intel Xeon).", "LAK Fermi sheets at 295 K, with their orbits in a magnetic field, in our DFT code (18 atoms): 92 s on 16 vCPUs (AMD EPYC).", "HSE06 Fermi sheets at 295 K, with their orbits in a magnetic field, in our DFT code, in which at least one calculation stopped for want of memory: 502 s on 16 vCPUs (Intel Xeon).", "HSE06 Fermi sheets at 295 K, with their orbits in a magnetic field, in our DFT code (18 atoms): 103 s on 16 vCPUs (Intel Xeon).", "r²SCAN with spin–orbit coupling Fermi sheets at 295 K, with their orbits in a magnetic field, in our DFT code, in which at least one calculation stopped for want of memory: 332 s on 16 vCPUs (AMD EPYC).", "r²SCAN with spin–orbit coupling Fermi sheets at 295 K, with their orbits in a magnetic field, in our DFT code (18 atoms): 354 s on 16 vCPUs (Intel Xeon).", "r²SCAN Fermi sheets at 295 K, for the sum over their triangles, in our DFT code (18 atoms): 767 s on 16 vCPUs (Intel Xeon).", "PBEsol Fermi sheets at 295 K, for the sum over their triangles, in our DFT code, 2 runs (18 atoms): 478 to 1,568 s each on 16 vCPUs (AMD EPYC 9755, Intel Xeon).", "LAK Fermi sheets at 295 K, for the sum over their triangles, in our DFT code (18 atoms): 547 s on 16 vCPUs (Intel Xeon).", "HSE06 Fermi sheets at 295 K, for the sum over their triangles, in our DFT code (18 atoms): 1,925 s on 16 vCPUs (Intel Xeon).", "r²SCAN with spin–orbit coupling Fermi sheets at 295 K, for the sum over their triangles, in our DFT code, in which at least one calculation stopped for want of memory: 111 s on 16 vCPUs (AMD EPYC).", "r²SCAN with spin–orbit coupling Fermi sheets at 295 K, for the sum over their triangles, in our DFT code (18 atoms): 612 s on 32 vCPUs (AMD EPYC)."]}